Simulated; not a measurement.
{"formula": "Zr3NiPdAuAl3", "space_group": "P-6", "property": "Bader charges", "method": {"name": "r²SCAN, with Bader's analysis of the density", "program": "our DFT code", "known_error": "In our tests on over 100 crystals, our DFT code's and VASP's mean charges of an element differed by 0.01 e in the median, and by about 0.3 e at most, in perchlorates, where our DFT code's match a calculation with all the electrons."}, "notes": ["A Bader charge is not an oxidation state: in a salt it's usually smaller, and in an alloy it also counts how the atoms share the space.", "Our own script averages the atoms' charges, and gives any maximum of the density on a bond between two like atoms of a non-metal or metalloid to those atoms.", "Electrons between the atoms, as in an electride, count as an atom's unless the density has a maximum there.", "The values leave out spin–orbit coupling."], "structure": {"cell": {"a": 6.764, "c": 3.947}, "sites": [["Zr", "3j", 0.0062, 0.4039, 0], ["Ni", "1a", 0, 0, 0], ["Pd", "1d", "1/3", "2/3", 0.5], ["Au", "1f", "2/3", "1/3", 0.5], ["Al", "3k", 0.2359, 0.2379, 0.5]], "relaxed_in": "r²SCAN", "starting_structure": "a calculated one from the Open Quantum Materials Database"}, "values": {"mean_charges_e": {"Zr": 1.61, "Ni": -2.98, "Pd": -2.58, "Au": -2.74, "Al": 1.16}, "mean_basin_volumes_Å3": {"Zr": 14.5, "Ni": 25.0, "Pd": 26.9, "Au": 29.6, "Al": 10.5}}, "ground_state": {"method": "r²SCAN", "program": "our DFT code", "energy_above_hull_meV_per_atom": 16, "magnetic_order": "none"}, "run_times": {"this_property": ["Our DFT code, r²SCAN single point with Bader charges (9 atoms, 832 k-points): 42 s on 4 vCPUs (AMD EPYC)."]}}